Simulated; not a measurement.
{"formula": "AuSnIrS3", "space_group": "Cmcm", "property": "band gap", "method": {"name": "HSE06, without phonons or spin–orbit coupling, but for the values that name the coupling", "program": "dft", "known_error": "In our tests HSE06 closed several narrow gaps, of up to 0.3 eV, and an optical one of 0.75 eV. A zero can also be false where the real crystal has a lower symmetry."}, "notes": ["The calculation keeps the crystal's symmetry, so it could miss a gap that needs orbitals or charges to order, or atoms to pair."], "structure": {"cell": {"a": 3.599, "b": 15.269, "c": 8.995}, "sites": [["Au", "4c", 0, 0.302, 0.25], ["Sn", "4c", 0, 0.6681, 0.25], ["Ir", "4a", 0, 0, 0], ["S", "4c", 0, 0.045, 0.25], ["S", "8f", 0, 0.3985, 0.0276]], "relaxed_in": "r²SCAN", "starting_structure": "a calculated one from the Open Quantum Materials Database"}, "values": {"band_gap_eV": 0.0, "band_gap_with_spin_orbit_eV": 0.0}, "ground_state": {"method": "r²SCAN", "program": "dft", "energy_above_hull_meV_per_atom": 84, "band_gap_eV": 0.0, "band_gap_with_spin_orbit_eV": 0.0, "magnetic_order": "none"}, "notes_on_the_results": {"notes": ["The valence and conduction bands overlap, by at least 0.04 eV.", "When HSE06 is made self-consistent with spin–orbit coupling, any gap is still under 0.05 eV."]}, "run_times": {"this_property": ["HSE06 single point with band energies (12 atoms, 81 k-points, bands at 12 k-points): 41 s on 16 vCPUs (AMD EPYC).", "HSE06 single point (12 atoms, 81 k-points): 33 s on 16 vCPUs (AMD EPYC).", "HSE06+SOC single point with band energies (12 atoms, 81 k-points, bands at 4 k-points): 2.6 min on 32 vCPUs (AMD EPYC).", "Together these used 1.7 vCPU-hours."]}}